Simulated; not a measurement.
{"series": "Knocking atoms off bare Ge(100), with buckled dimers (p(2×2)), then modified (added O: 4 in the cell, or 3.1 per nm²), along the normal", "what_changes": "the kicked atoms", "about": "These values are gathered from the members' own records, and the series may have further members that aren't given here. A pair of members is compared in the methods that have both. The methods disagree on it if two put it in opposite orders, each by more than any stated margin, and it's otherwise too close to tell if one is within that margin. Signs are counted likewise. A percentage is null where the mean size is within the margin. Agreement between methods doesn't show that they're right.", "quantities": [{"quantity": "the least kick that takes it off, in eV", "methods_and_checks": ["Molecular dynamics in r²SCAN in VASP, on few k-points, with each threshold found to within 3%. Where surfaces are compared, each has one site, chosen for its few bonds to the host, and beside a foreign atom if any is. It needn't be the easiest site. A group's atoms all get the same velocity, and the threshold for a recoil of just one of them could be quite different. A sample was searched again in other functionals. Three thresholds in r²SCAN were checked against electron-beam damage. A threshold's largest part is the energy to free an atom, which was checked by 24 elements' cohesive energies, without zero-point or spin–orbit terms. In r²SCAN those are a mean of 0.36 eV (6%) off, and the differences between elements 0.51 eV (25%), of which 94% have the right sign. The three thresholds meet the marks that were set beforehand, but those differences miss theirs, of 20%, so a comparison between elemental solids is rough."], "members": [{"member": "Ge from atom 66, with 4 bonds to Ge and O", "note": "GeO leaves. Its own record lists doubts.", "r²SCAN": 4.21}, {"member": "O from atom 73, with 2 bonds to Ge", "r²SCAN": 7.76}]}, {"quantity": "the frozen removal energy, in eV", "methods_and_checks": ["In VASP, on few k-points. The energy to take the kicked atoms far away with every atom frozen, theirs and the slab's, as single points on the r²SCAN structure. The slab and the free atoms are each neutral, and each the lowest that a few starting spins led to. The other methods start from r²SCAN's electronic states, and only rVV10 has long-range dispersion. Nothing relaxes, so it's more than a desorption energy. It can't be measured."], "members": [{"member": "Ge from atom 66, with 4 bonds to Ge and O", "note": "Its own record lists doubts.", "r²SCAN": 7.3, "r²SCAN+rVV10": 7.46, "PBEsol": 7.34, "RPBE": 6.18, "HSE06": 7.53}, {"member": "O from atom 73, with 2 bonds to Ge", "r²SCAN": 6.87, "r²SCAN+rVV10": 6.91, "PBEsol": 7.24, "RPBE": 6.33, "HSE06": 6.66}], "agreement": {"margin": 0.1, "all methods": {"on_each_member's_sign": {"agree": 2, "disagree": 0}, "on_each_pair's_order": {"agree": 0, "disagree": 1}}, "r²SCAN+rVV10 against r²SCAN": {"on_each_member's_sign": {"agree": 2, "disagree": 0}, "on_each_pair's_order": {"agree": 1, "disagree": 0}, "mean_difference": 0.1, "mean_absolute_difference_as_percent_of_the_mean_size": 1.4, "mean_absolute_difference_in_changes_between_members_as_percent_of_their_mean_size": 27.9}, "PBEsol against r²SCAN": {"on_each_member's_sign": {"agree": 2, "disagree": 0}, "on_each_pair's_order": {"agree": 0, "disagree": 0, "too_close_to_tell": 1}, "mean_difference": 0.205, "mean_absolute_difference_as_percent_of_the_mean_size": 2.9, "mean_absolute_difference_in_changes_between_members_as_percent_of_their_mean_size": 76.7}, "RPBE against r²SCAN": {"on_each_member's_sign": {"agree": 2, "disagree": 0}, "on_each_pair's_order": {"agree": 0, "disagree": 1}, "mean_difference": -0.83, "mean_absolute_difference_as_percent_of_the_mean_size": 11.7, "mean_absolute_difference_in_changes_between_members_as_percent_of_their_mean_size": 134.9}, "HSE06 against r²SCAN": {"on_each_member's_sign": {"agree": 2, "disagree": 0}, "on_each_pair's_order": {"agree": 1, "disagree": 0}, "mean_difference": 0.01, "mean_absolute_difference_as_percent_of_the_mean_size": 3.1, "mean_absolute_difference_in_changes_between_members_as_percent_of_their_mean_size": 102.3}}}]}